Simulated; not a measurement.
{"formula": "ZnSc2S4", "space_group": "Pnma", "property": "relaxed structure and formation energy", "method": {"name": "r²SCAN", "program": "dft", "known_error": "On compounds other than oxides and halides in our tests, it missed measured formation enthalpies by 0.06 eV per atom and volumes by 1.6% on average. Its competing phases and elements may have used any of our builds. Put on one zero, their energies agreed within 0.13 meV per atom in nine of ten, but about one magnetic run in fifty ended in another state."}, "notes": ["A learned potential took the relaxation's first steps, and DFT finished it. No distortion of lower symmetry was looked for, except any that an order of spins or orbitals brings, so the crystal may be unstable against one.", "The hull is built from a list of measured and predicted phases of these elements, in the same method. Most of those were relaxed by a learned potential and then loosely by DFT, which in a few left the potential's cell as it was.", "In our tests the cohesive energies of 22 transition metals missed by 0.4 eV per atom on average, and a compound carries its elements' errors in proportion.", "A label such as Sc1 counts that element's sites, in the structure's order.", "The formation energy is relative to hcp Zn, hcp Sc (ferromagnetic in r²SCAN, unlike the real metal; the moments lower that metal by about 40 meV per Sc atom) and orthorhombic S₈.", "The gap in r²SCAN is typically 20 to 30% too narrow, by our tests."], "structure": {"cell": {"a": 12.806, "b": 7.418, "c": 6.104}, "sites": [["Zn", "4c", 0.0909, 0.25, 0.4133], ["Sc", "4a", 0, 0, 0], ["Sc", "4c", 0.2619, 0.25, 0.0029], ["S", "4c", 0.0895, 0.25, 0.7842], ["S", "4c", 0.4246, 0.25, 0.2501], ["S", "8d", 0.1686, 0.0037, 0.2393]], "relaxed_in": "r²SCAN", "before_relaxation": {"source": "a guess, made by putting other elements into another crystal's structure, and relaxing or resizing it with learned potentials", "space_group": "Pnma", "cell": {"a": 12.837, "b": 7.446, "c": 6.101}, "sites": [["Zn", "4c", 0.0923, 0.25, 0.4161], ["Sc", "4a", 0, 0, 0], ["Sc", "4c", 0.2629, 0.25, 0.0014], ["S", "4c", 0.09, 0.25, 0.7862], ["S", "4c", 0.4261, 0.25, 0.2494], ["S", "8d", 0.1688, 0.0046, 0.2394]]}}, "values": {"formation_energy_eV_per_atom": -1.821, "energy_above_hull_meV_per_atom": 29, "cohesive_energy_eV_per_atom": 4.87, "band_gap_eV": 1.98, "gap_is_direct": true, "least_direct_gap_eV": 1.98, "density_g_per_cm3": 3.25, "volume_Å3_per_atom": 20.71, "magnetic_order": "none", "dimensions_of_bonding": 3, "is_polar": false, "nearest_neighbours_Å": {"Zn–S": 2.26, "Sc–S": 2.55}, "neighbours": {"Zn": "4 S (1 at 2.26, 2 at 2.34 and 1 at 2.35 Å) [ZnS₄ tetrahedron, angles 101 to 117°]", "Sc1": "6 S (2 at 2.55, 2 at 2.59 and 2 at 2.61 Å) [ScS₆ octahedron, angles 85 to 95°]", "Sc2": "6 S at 2.57 to 2.63 Å [ScS₆ octahedron, angles 84 to 95°]", "S1": "1 Zn at 2.26 Å and 3 Sc (2 at 2.55 and 1 at 2.58 Å)", "S2": "1 Zn at 2.35 Å and 3 Sc (1 at 2.57 and 2 at 2.59 Å)", "S3": "1 Zn at 2.34 Å and 3 Sc (1 at 2.61, 1 at 2.62 and 1 at 2.63 Å)"}, "shortest_distances_of_other_pairs_Å": {"Zn–Sc": 3.33, "Sc–Sc": 3.71}, "lowest_mixture_of_other_formulas": [{"formula": "Sc2S3", "space_group": "Fddd", "share_of_atoms": 0.714, "formation_energy_eV_per_atom": -2.197, "structure_is_from": "the Materials Project"}, {"formula": "ZnS", "space_group": "F-43m", "share_of_atoms": 0.286, "formation_energy_eV_per_atom": -0.982, "structure_is_from": "the Materials Project"}], "energy_above_that_mixture_meV_per_atom": 29}, "measured": ["Measured on ZnSc2S4 (Fd-3m): band gap 2.07 eV (powder, diffuse reflectance).", "Measured on ZnSc2S4 (spinel, Fd-3m): band gap 2.1 eV.", "Measured on ZnSc2S4 (Fd-3m): optical gap 2.1 eV (at 300 K, by optical measurement).", "Measured on ZnSc2S4 (spinel, Fd-3m): optical gap 2.1 eV (optical absorption)."], "notes_on_the_results": {"notes": ["Through its 4 S, Zn shares edges with 3 Sc, and corners with 6 Sc. Through its 6 S, Sc1 shares edges with 2 Zn and 4 Sc, and corners with 2 Zn and 4 Sc (Sc–S–Sc 128 to 130°). Through its 6 S, Sc2 shares edges with 1 Zn and 2 Sc, and corners with 4 Zn and 8 Sc (Sc–S–Sc 128 to 133°).", "Another structure of this formula, one from the Materials Project in space group Fd-3m, lies 26 meV per atom below the crystal. That structure has a formation energy of −1.847 eV per atom and 20.7 Å³ per atom, and is listed with 14 atoms in its primitive cell. On its own mesh of k-points, that structure's gap is 0.9 eV in r²SCAN (a full calculation, which looks between those k-points, may find it up to 1 eV narrower, or closed). The Materials Project or the COD lists a sample in that space group.", "The relaxed crystal is itself among the listed phases, one built by analogy with a form of Lu₂ZnS₄.", "No moments survive from a start with parallel spins.", "The band gap is direct, at Γ."]}, "run_times": {"relaxation_and_ground_state": ["The learned potential PET-MAD, first guess at the structure, which DFT may not use (28 atoms): 10 s on 4 vCPUs (AMD EPYC).", "r²SCAN single point (28 atoms, 18 k-points, spin-polarised): 22 s on 4 vCPUs (AMD EPYC).", "r²SCAN single point (28 atoms, 90 k-points): 11 s on 16 vCPUs (AMD EPYC).", "r²SCAN relaxation (28 atoms, 18 k-points, 5 steps): 12 s on 16 vCPUs (AMD EPYC).", "r²SCAN single point with band energies, 2 runs (28 atoms, 18 k-points): 9 s (bands at 17 k-points) and 17 s (bands at 58 k-points) on 16 vCPUs (AMD EPYC).", "Together these used 15 vCPU-minutes."]}}